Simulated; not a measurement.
{"formula": "Sc3Zr3FeSb2", "space_group": "P-62m", "property": "Mössbauer parameters", "of": {"nucleus": "121Sb"}, "method": {"name": "r²SCAN", "program": "dft", "known_error": "In our tests its isomer shifts missed 16 measured ones by 0.5 mm/s on average, and its quadrupole couplings missed 83 measured ones of various elements, three of them Sb's, by 10% in the median."}, "notes": ["The parameters are for atoms at rest. Velocities are for the γ ray of 37.13 keV. The coupling is eQVzz, for the ground level's tabulated quadrupole moment Q of −543 mb (Stone, IAEA, INDC(NDS)-0833, 2021).", "The hyperfine field rests on the calculated magnetic order, leaves out its orbital and dipolar parts, and isn't given as a value. At Sb in Pd₂MnSb it was 15% too large (Phys. Rev. C 13, OSTI 7362589).", "The isomer shift is against InSb, from the density at the nucleus by a straight line that is fitted to the measured shifts of 16 sites. In our tests that line put InSb itself at +0.47 mm/s, and not at zero. How well it ranks similar crystals hasn't been tested.", "Spin–orbit coupling is left out, which can move the gradients at and beside Sb. In our tests it moved some heavy elements' by next to nothing, and Bi's in Bi₂Se₃ by over half.", "The gradients are those of the magnetic state, whose order, uneven filling of the orbitals or slight distortion can give a site a gradient or an asymmetry that the structure's symmetry forbids.", "The remaining notes are on the crystal's structure and ground state.", "r²SCAN puts the magnetic metals Cr, Fe and Co too low in energy beside many of their compounds, so one that has been made can seem unstable, most of all where that element is among its competing phases.", "r²SCAN can give a metal moments that are too large, or that the real one lacks, and can choose the wrong order."], "values": {"sites": {"Sb": {"isomer_shift_mm_per_s": 1.84, "quadrupole_coupling_mm_per_s": -0.54, "Vzz_1e21_V_per_m2": 1.23, "asymmetry": 0, "Vzz_axis": "along c", "contact_hyperfine_field_T": null}}}, "structure": {"cell": {"a": 7.689, "c": 3.901}, "sites": [["Sc", "3f", 0.4001, 0, 0], ["Zr", "3g", 0.7675, 0, 0.5], ["Fe", "1a", 0, 0, 0], ["Sb", "2d", "1/3", "2/3", 0.5]], "relaxed_in": "r²SCAN", "starting_structure": "a calculated one from the Open Quantum Materials Database"}, "ground_state": {"method": "r²SCAN", "program": "dft", "energy_above_hull_meV_per_atom": 51, "magnetic_order": "ferromagnetic"}, "notes_on_the_results": {"notes": ["At Sb the calculation gives a contact hyperfine field of −2.7 T, counted as positive along the crystal's net spin moment.", "By Löwdin's projections, Sb's valence shell holds 1.55 s and 4.03 p electrons, of which the p orbital along the axis of Vzz holds 1.34 electrons, and the two across it 1.34 each on average. These counts move charge from anions to cations, so they compare only between sites with like neighbours, and to about 0.03 electron. In our tests an imbalance of under 0.2 electron followed the gradient poorly. In a few test crystals an s electron was worth about −19 mm/s of shift, and a p electron +1."]}, "run_times": {"this_property": ["r²SCAN single point with electric field gradients, 2 runs (9 atoms, spin-polarised): 73 s (1,296 k-points) and 1.9 min (2,541 k-points) on 16 vCPUs (AMD EPYC).", "r²SCAN single point (9 atoms, 637 k-points, spin-polarised): 2.8 min on 4 vCPUs (AMD EPYC).", "Together these used 61 vCPU-minutes."]}}